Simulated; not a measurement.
{"material": "amorphous Al₀.₉Ta₀.₁O₁.₆ on InAs", "family": "amorphous insulators on silicon, germanium and other cubic channels", "design": {"channel": "InAs", "host": "Al", "guest": "Ta", "share": 0.1, "nitrogen": 0}, "what": "one periodic stack of amorphous Al₀.₉Ta₀.₁O₁.₆ and InAs(001), with two interfaces", "formula": "Al63In48Ta7As40O124", "method": "A stack is periodic, with two abrupt interfaces on InAs(001), and has no native oxide, interlayer, hydrogen or fixed charge. Both of the channel's faces end in In. The insulator has just enough extra anions to take the electrons of the faces' cut bonds. The insulator was melted and quenched between the faces by the learned potential PET-MAD, with every mass set to 25 u, under restraints that keep the channel whole, its back bonds free of anions, the anions apart and the film unpolarised. Then r²SCAN relaxed it for up to about eight steps at one k-point, with the channel's inner planes held, and lined up the two sides by the potentials at their atoms. The insulator's edges are medians over 6 cells of the glass alone, which PET-MAD quenched and r²SCAN relaxed. They are from PBE0 with 1/ε∞ of exact exchange, in one snapshot of PET-MAD's zero-point and 300 K vibrations. The channel's edges are HSE06's at r²SCAN's lattice, with the valence edge raised as spin–orbit coupling raises r²SCAN's. The code is our DFT code, but for the channel's lattice and spin–orbit shift and the glass's ε∞, which are VASP's.", "check_against_measurements": {"summary": "This method failed its check, against internal photoemission from one group on 12 channels and photoemission from seven groups on silicon. Between channels, a change in the insulator's conduction edge over the channel's valence edge was 0.68 eV off (root mean square), where 0.5 was allowed and predicting no change gives 0.70. A change of insulator was 0.69 eV off for electrons, against 0.64, and 0.87 for holes, against 0.92. Without silica, both were about twice as far off as predicting no change. Against internal photoemission, the conduction edges of insulators other than silica lay 0.5 eV too low on silicon, on average, and 0.5 eV too high on germanium. Barriers for holes were 0.7 eV too high on average, and Al₂O₃'s and HfO₂'s on silicon 0.9 to 2.3 eV too high. Nine of the alloy channels weren't compared, SiGe among them. The channel's gap, which the barrier for electrons subtracts, is unchecked, as are the density, the permittivity and the bonds.", "properties": {}}, "caveats": ["The potential feels no long-range field, and it sets where the ions near the interface end up, and so the interface's dipole. Melting eight pairs again in r²SCAN moved their mean barriers by up to 0.7 eV, and the standard errors leave that out.", "A stack has a gap if r²SCAN gives it over 0.3 eV at its one k-point. The others are averaged in, and the mean is unsound if they are the majority.", "By our own rule, a cell is partly crystallised if its cations' strongest Bragg peak is over half a perfect crystal's. Glassy ones have 0.15 to 0.4 of it, and some lie between.", "The hybrid's gaps of these glasses can miss those of real films by about 2 eV either way. Silica's is 9.9 eV against a measured 8.9 (Afanas'ev and Stesmans, 2000)."], "against_photoemission": "This very pair wasn't compared. In the check's Al₂O₃ on InAs, the insulator's conduction edge over the channel's valence edge is 0.26 eV above one group's measured value, and the barrier for holes is 0.80 eV above what follows from that group's gap of the insulator. This design may miss by another amount.", "this_stack": {"electron_barrier_ev": 3.797, "hole_barrier_ev": 3.123, "r2scan_gap_at_one_k_point_ev": 1.352}, "mean_of_all_stacks": {"electron_barrier_ev": 3.912, "hole_barrier_ev": 3.007, "percent_with_a_gap": 100.0}, "partly_crystallised": false, "strongest_bragg_peak_of_the_cations": 0.146, "mean_atom_of_the_channel_faces": {"bonds_to_insulator_anions": 2.375, "bonds_to_insulator_cations": 0.5, "bonds_along_the_face": 0.0, "share_with_under_four_bonds": 0.062}, "largest_force_left_ev_angstrom": 0.035, "quench_ps": 14.1, "structure_from_learned_potential": {"lattice_angstrom": [[12.219, 0.0, 0.0], [0.0, 12.219, 0.0], [0.0, 0.0, 33.488]], "sites_fractional": [["In", 0.9989, 0.0078, 0.4514], ["In", 0.2795, 0.2818, 0.455], ["In", 0.0545, 0.5553, 0.451], ["In", 0.2808, 0.784, 0.4615], ["In", 0.5152, 0.0351, 0.4575], ["In", 0.7628, 0.2186, 0.4457], ["In", 0.5041, 0.4968, 0.4542], ["In", 0.7641, 0.7764, 0.4416], ["As", 0.1346, 0.3872, 0.4119], ["As", 0.3822, 0.141, 0.4097], ["As", 0.1388, 0.8827, 0.4125], ["As", 0.3796, 0.6334, 0.4139], ["As", 0.636, 0.3699, 0.4119], ["As", 0.8885, 0.1162, 0.3988], ["As", 0.6142, 0.8893, 0.4085], ["As", 0.8883, 0.6305, 0.4074], ["In", 0.0107, 0.2612, 0.3634], ["In", 0.2556, 0.0067, 0.3654], ["In", 0.0118, 0.7622, 0.3643], ["In", 0.2593, 0.5098, 0.3648], ["In", 0.5081, 0.2584, 0.3633], ["In", 0.7468, 0.996, 0.3614], ["In", 0.5001, 0.7496, 0.3648], ["In", 0.7543, 0.5016, 0.3652], ["As", 0.125, 0.125, 0.3193], ["As", 0.375, 0.375, 0.3193], ["As", 0.125, 0.625, 0.3193], ["As", 0.375, 0.875, 0.3193], ["As", 0.625, 0.125, 0.3193], ["As", 0.875, 0.375, 0.3193], ["As", 0.625, 0.625, 0.3193], ["As", 0.875, 0.875, 0.3193], ["In", 0.0, 0.0, 0.2736], ["In", 0.25, 0.25, 0.2736], ["In", 0.0, 0.5, 0.2736], ["In", 0.25, 0.75, 0.2736], ["In", 0.5, 0.0, 0.2736], ["In", 0.75, 0.25, 0.2736], ["In", 0.5, 0.5, 0.2736], ["In", 0.75, 0.75, 0.2736], ["As", 0.125, 0.375, 0.228], ["As", 0.375, 0.125, 0.228], ["As", 0.125, 0.875, 0.228], ["As", 0.375, 0.625, 0.228], ["As", 0.625, 0.375, 0.228], ["As", 0.875, 0.125, 0.228], ["As", 0.625, 0.875, 0.228], ["As", 0.875, 0.625, 0.228], ["In", 0.0, 0.25, 0.1824], ["In", 0.25, 0.0, 0.1824], ["In", 0.0, 0.75, 0.1824], ["In", 0.25, 0.5, 0.1824], ["In", 0.5, 0.25, 0.1824], ["In", 0.75, 0.0, 0.1824], ["In", 0.5, 0.75, 0.1824], ["In", 0.75, 0.5, 0.1824], ["As", 0.125, 0.125, 0.1368], ["As", 0.375, 0.375, 0.1368], ["As", 0.125, 0.625, 0.1368], ["As", 0.375, 0.875, 0.1368], ["As", 0.625, 0.125, 0.1368], ["As", 0.875, 0.375, 0.1368], ["As", 0.625, 0.625, 0.1368], ["As", 0.875, 0.875, 0.1368], ["In", 0.01, 0.9865, 0.0912], ["In", 0.249, 0.2528, 0.0926], ["In", 0.9947, 0.5032, 0.093], ["In", 0.2404, 0.761, 0.0912], ["In", 0.4978, 0.0073, 0.0921], ["In", 0.7451, 0.2538, 0.0891], ["In", 0.4955, 0.5061, 0.09], ["In", 0.7455, 0.7572, 0.0918], ["As", 0.1265, 0.3855, 0.0471], ["As", 0.3672, 0.1244, 0.0458], ["As", 0.1202, 0.8676, 0.0396], ["As", 0.372, 0.6447, 0.047], ["As", 0.6276, 0.3952, 0.0396], ["As", 0.8727, 0.1086, 0.0505], ["As", 0.6239, 0.8881, 0.045], ["As", 0.8724, 0.6305, 0.0484], ["In", 0.0215, 0.2222, 0.0157], ["In", 0.2432, 0.0067, 0.9942], ["In", 0.9883, 0.7208, 0.989], ["In", 0.225, 0.5429, 0.0055], ["In", 0.4674, 0.283, 0.0087], ["In", 0.7616, 0.988, 0.9958], ["In", 0.4744, 0.7948, 0.9995], ["In", 0.7231, 0.5714, 0.9949], ["O", 0.3152, 0.2694, 0.8874], ["O", 0.8737, 0.933, 0.8494], ["Al", 0.6799, 0.6206, 0.6993], ["Al", 0.0958, 0.3905, 0.8768], ["O", 0.5264, 0.1669, 0.8221], ["O", 0.059, 0.1757, 0.5624], ["O", 0.1368, 0.3983, 0.7726], ["O", 0.6431, 0.3186, 0.7881], ["Al", 0.1325, 0.7147, 0.5283], ["Al", 0.9291, 0.912, 0.7473], ["Al", 0.725, 0.4496, 0.8996], ["O", 0.8506, 0.6462, 0.9585], ["O", 0.127, 0.3195, 0.9225], ["Al", 0.7544, 0.7204, 0.7771], ["Al", 0.4138, 0.1859, 0.6288], ["O", 0.3231, 0.2343, 0.7735], ["Al", 0.1518, 0.7863, 0.7874], ["Ta", 0.2001, 0.1392, 0.6838], ["Al", 0.5298, 0.1337, 0.5616], ["Al", 0.6478, 0.8772, 0.9129], ["Al", 0.5411, 0.5272, 0.595], ["Al", 0.4456, 0.8025, 0.5994], ["O", 0.6153, 0.6256, 0.5661], ["O", 0.0994, 0.8006, 0.5764], ["O", 0.4468, 0.6689, 0.9109], ["O", 0.6683, 0.3293, 0.6726], ["O", 0.128, 0.1279, 0.9794], ["Al", 0.7492, 0.4238, 0.6435], ["Al", 0.5372, 0.3849, 0.6835], ["Al", 0.8811, 0.5373, 0.8259], ["O", 0.7285, 0.1463, 0.9704], ["O", 0.6748, 0.4282, 0.5978], ["Al", 0.1486, 0.8646, 0.7106], ["Al", 0.0549, 0.1186, 0.6106], ["Al", 0.3373, 0.9468, 0.8312], ["Al", 0.4477, 0.01, 0.7343], ["O", 0.5555, 0.6912, 0.6832], ["O", 0.3893, 0.9167, 0.4732], ["O", 0.2621, 0.4333, 0.572], ["Al", 0.2696, 0.3734, 0.9243], ["O", 0.4355, 0.8815, 0.5579], ["O", 0.1432, 0.9983, 0.6919], ["Al", 0.8698, 0.7724, 0.6782], ["O", 0.7215, 0.0103, 0.6499], ["O", 0.2503, 0.8077, 0.7421], ["Al", 0.3763, 0.7424, 0.8759], ["Al", 0.5972, 0.8307, 0.6794], ["O", 0.859, 0.3267, 0.6482], ["O", 0.0479, 0.7686, 0.8294], ["Al", 0.4003, 0.1366, 0.7992], ["Ta", 0.3652, 0.3584, 0.5443], ["Al", 0.7864, 0.3385, 0.771], ["O", 0.1692, 0.5789, 0.7173], ["O", 0.9668, 0.5306, 0.7712], ["Al", 0.7202, 0.3415, 0.5591], ["Al", 0.4525, 0.6198, 0.66], ["Al", 0.3971, 0.1907, 0.9211], ["O", 0.9178, 0.0407, 0.7711], ["Al", 0.8517, 0.0324, 0.6678], ["O", 0.7634, 0.7426, 0.5057], ["O", 0.6199, 0.5972, 0.479], ["O", 0.617, 0.959, 0.8707], ["O", 0.9236, 0.273, 0.7828], ["O", 0.4812, 0.4501, 0.5562], ["O", 0.1958, 0.4864, 0.8862], ["O", 0.4506, 0.6577, 0.6088], ["Ta", 0.9286, 0.9229, 0.9152], ["Al", 0.4978, 0.6706, 0.7944], ["O", 0.4098, 0.6146, 0.7534], ["Al", 0.0011, 0.3573, 0.6484], ["Al", 0.2158, 0.1849, 0.8621], ["Al", 0.4019, 0.9363, 0.9308], ["O", 0.2187, 0.8696, 0.8251], ["O", 0.0645, 0.1192, 0.4922], ["O", 0.8887, 0.1512, 0.6966], ["Al", 0.6195, 0.9917, 0.6147], ["O", 0.7769, 0.6205, 0.7404], ["Al", 0.2831, 0.6654, 0.734], ["O", 0.4509, 0.3731, 0.7296], ["Al", 0.574, 0.6481, 0.9304], ["O", 0.9086, 0.7924, 0.6288], ["O", 0.0494, 0.4102, 0.6047], ["O", 0.0728, 0.8917, 0.9001], ["O", 0.8521, 0.0907, 0.5219], ["O", 0.1222, 0.2838, 0.8393], ["O", 0.5567, 0.8636, 0.6281], ["Ta", 0.6197, 0.1083, 0.8634], ["Al", 0.8858, 0.8184, 0.5128], ["Al", 0.1994, 0.2818, 0.753], ["Al", 0.804, 0.6652, 0.9096], ["O", 0.252, 0.0174, 0.5416], ["Al", 0.951, 0.1652, 0.7464], ["O", 0.6249, 0.4051, 0.8687], ["O", 0.2979, 0.8195, 0.6118], ["Al", 0.8865, 0.5312, 0.7182], ["O", 0.0751, 0.2136, 0.6508], ["Al", 0.3996, 0.2371, 0.7209], ["O", 0.6167, 0.7355, 0.7814], ["Al", 0.0753, 0.6021, 0.6778], ["O", 0.5282, 0.9211, 0.7096], ["Al", 0.144, 0.8128, 0.8664], ["O", 0.1043, 0.5897, 0.5552], ["Al", 0.1482, 0.5017, 0.5934], ["O", 0.138, 0.1116, 0.8937], ["O", 0.9337, 0.0796, 0.9187], ["O", 0.3077, 0.0927, 0.838], ["Ta", 0.8203, 0.2, 0.9323], ["O", 0.3744, 0.8934, 0.8805], ["O", 0.0556, 0.8513, 0.7523], ["O", 0.5342, 0.8921, 0.9438], ["O", 0.9874, 0.7188, 0.5153], ["O", 0.4966, 0.4852, 0.645], ["O", 0.9504, 0.6635, 0.6967], ["Al", 0.1097, 0.5416, 0.7637], ["O", 0.0055, 0.4697, 0.6835], ["O", 0.1637, 0.5969, 0.6329], ["O", 0.3402, 0.0902, 0.7103], ["Al", 0.7154, 0.0971, 0.5274], ["O", 0.0958, 0.1849, 0.739], ["O", 0.2328, 0.7139, 0.8891], ["Al", 0.4937, 0.4947, 0.751], ["O", 0.378, 0.2981, 0.9565], ["O", 0.8865, 0.8858, 0.4671], ["O", 0.9454, 0.8791, 0.9679], ["O", 0.2554, 0.2445, 0.5162], ["O", 0.3316, 0.6725, 0.68], ["O", 0.6644, 0.535, 0.9351], ["O", 0.7442, 0.2104, 0.7422], ["O", 0.5422, 0.5249, 0.7996], ["Al", 0.7901, 0.2725, 0.6954], ["O", 0.9644, 0.493, 0.5003], ["O", 0.1242, 0.6328, 0.9627], ["O", 0.4568, 0.2604, 0.6697], ["O", 0.7645, 0.9348, 0.9346], ["Al", 0.0747, 0.1747, 0.9329], ["O", 0.8931, 0.7683, 0.8921], ["O", 0.8634, 0.3064, 0.5521], ["O", 0.4216, 0.2411, 0.5772], ["O", 0.8992, 0.9133, 0.6964], ["O", 0.2392, 0.8108, 0.5246], ["Ta", 0.7087, 0.6019, 0.5258], ["O", 0.9387, 0.0348, 0.6245], ["O", 0.3907, 0.3903, 0.4866], ["O", 0.2551, 0.2809, 0.7044], ["O", 0.8999, 0.2796, 0.4787], ["O", 0.8197, 0.5475, 0.8782], ["Al", 0.2198, 0.894, 0.5729], ["O", 0.644, 0.0209, 0.563], ["O", 0.9017, 0.8998, 0.5543], ["O", 0.5841, 0.6733, 0.9821], ["O", 0.1674, 0.6531, 0.4795], ["O", 0.7031, 0.0782, 0.8066], ["O", 0.1276, 0.7725, 0.6715], ["O", 0.6728, 0.7354, 0.9054], ["Ta", 0.9859, 0.8902, 0.5989], ["O", 0.78, 0.4515, 0.8063], ["O", 0.7321, 0.4363, 0.5161], ["Al", 0.8703, 0.3908, 0.5089], ["Al", 0.2367, 0.7211, 0.6435], ["O", 0.5932, 0.5055, 0.7141], ["O", 0.9915, 0.4435, 0.8438], ["O", 0.6659, 0.1044, 0.4769], ["O", 0.6456, 0.2222, 0.5482], ["O", 0.2908, 0.5008, 0.9501], ["O", 0.3356, 0.8682, 0.9711], ["Al", 0.1689, 0.1325, 0.5293], ["O", 0.7552, 0.1622, 0.8807], ["O", 0.8396, 0.5871, 0.558], ["O", 0.508, 0.1452, 0.7469], ["Al", 0.9477, 0.1913, 0.5238], ["O", 0.3511, 0.067, 0.9409], ["Al", 0.2101, 0.5964, 0.9205], ["O", 0.7725, 0.5474, 0.6674], ["Al", 0.3806, 0.9648, 0.5227], ["Al", 0.8158, 0.9914, 0.8064], ["Al", 0.6374, 0.4316, 0.8198], ["O", 0.4147, 0.7372, 0.8271], ["O", 0.7306, 0.7719, 0.6877], ["Al", 0.9092, 0.7913, 0.8399], ["O", 0.8416, 0.6792, 0.8175], ["O", 0.2778, 0.1415, 0.6354], ["Al", 0.9682, 0.5897, 0.5393], ["O", 0.4053, 0.9901, 0.7857], ["O", 0.7892, 0.3463, 0.9259], ["Al", 0.0287, 0.3514, 0.8045], ["O", 0.464, 0.0838, 0.5178], ["O", 0.8222, 0.8581, 0.7776], ["Al", 0.6302, 0.1787, 0.7749], ["O", 0.1895, 0.6465, 0.7847], ["O", 0.8316, 0.3926, 0.7249], ["O", 0.5275, 0.1568, 0.9038], ["O", 0.1221, 0.9881, 0.6012], ["O", 0.5106, 0.0897, 0.6129], ["O", 0.9565, 0.244, 0.9576]]}, "structure_after_r2scan": {"lattice_angstrom": [[12.219, 0.0, 0.0], [0.0, 12.219, 0.0], [0.0, 0.0, 33.488]], "sites_fractional": [["In", 0.9887, 0.9972, 0.4525], ["In", 0.2685, 0.2693, 0.4566], ["In", 0.0454, 0.545, 0.4518], ["In", 0.2718, 0.7712, 0.4633], ["In", 0.5044, 0.0236, 0.4597], ["In", 0.7521, 0.2055, 0.4471], ["In", 0.4922, 0.4828, 0.456], ["In", 0.7568, 0.7672, 0.4424], ["As", 0.1292, 0.3792, 0.4124], ["As", 0.3767, 0.1332, 0.4109], ["As", 0.1331, 0.8756, 0.4138], ["As", 0.3749, 0.6253, 0.4146], ["As", 0.6303, 0.3627, 0.4134], ["As", 0.8819, 0.1088, 0.3995], ["As", 0.6084, 0.8824, 0.4096], ["As", 0.8823, 0.6239, 0.4079], ["In", 0.0044, 0.255, 0.3643], ["In", 0.2501, 0.0008, 0.3662], ["In", 0.0067, 0.7573, 0.365], ["In", 0.2542, 0.5038, 0.3655], ["In", 0.5024, 0.2528, 0.3642], ["In", 0.7404, 0.9896, 0.3618], ["In", 0.4951, 0.7439, 0.3653], ["In", 0.7485, 0.4956, 0.3657], ["As", 0.125, 0.125, 0.3193], ["As", 0.375, 0.375, 0.3193], ["As", 0.125, 0.625, 0.3193], ["As", 0.375, 0.875, 0.3193], ["As", 0.625, 0.125, 0.3193], ["As", 0.875, 0.375, 0.3193], ["As", 0.625, 0.625, 0.3193], ["As", 0.875, 0.875, 0.3193], ["In", 0.0, 0.0, 0.2736], ["In", 0.25, 0.25, 0.2736], ["In", 0.0, 0.5, 0.2736], ["In", 0.25, 0.75, 0.2736], ["In", 0.5, 0.0, 0.2736], ["In", 0.75, 0.25, 0.2736], ["In", 0.5, 0.5, 0.2736], ["In", 0.75, 0.75, 0.2736], ["As", 0.125, 0.375, 0.228], ["As", 0.375, 0.125, 0.228], ["As", 0.125, 0.875, 0.228], ["As", 0.375, 0.625, 0.228], ["As", 0.625, 0.375, 0.228], ["As", 0.875, 0.125, 0.228], ["As", 0.625, 0.875, 0.228], ["As", 0.875, 0.625, 0.228], ["In", 0.0, 0.25, 0.1824], ["In", 0.25, 0.0, 0.1824], ["In", 0.0, 0.75, 0.1824], ["In", 0.25, 0.5, 0.1824], ["In", 0.5, 0.25, 0.1824], ["In", 0.75, 0.0, 0.1824], ["In", 0.5, 0.75, 0.1824], ["In", 0.75, 0.5, 0.1824], ["As", 0.125, 0.125, 0.1368], ["As", 0.375, 0.375, 0.1368], ["As", 0.125, 0.625, 0.1368], ["As", 0.375, 0.875, 0.1368], ["As", 0.625, 0.125, 0.1368], ["As", 0.875, 0.375, 0.1368], ["As", 0.625, 0.625, 0.1368], ["As", 0.875, 0.875, 0.1368], ["In", 0.0082, 0.988, 0.0909], ["In", 0.2497, 0.2514, 0.0919], ["In", 0.9961, 0.5019, 0.0931], ["In", 0.239, 0.7612, 0.0906], ["In", 0.5013, 0.0037, 0.0915], ["In", 0.7446, 0.2527, 0.0892], ["In", 0.4958, 0.5044, 0.0896], ["In", 0.7462, 0.7554, 0.0915], ["As", 0.1207, 0.3794, 0.0467], ["As", 0.3684, 0.1199, 0.0461], ["As", 0.1129, 0.8639, 0.0393], ["As", 0.368, 0.6389, 0.0472], ["As", 0.6263, 0.3899, 0.0393], ["As", 0.8616, 0.1007, 0.0506], ["As", 0.6236, 0.8807, 0.0442], ["As", 0.869, 0.6243, 0.0488], ["In", 0.0088, 0.2164, 0.0171], ["In", 0.2411, 0.0018, 0.9964], ["In", 0.9772, 0.7125, 0.9875], ["In", 0.2183, 0.5376, 0.0063], ["In", 0.4675, 0.2762, 0.0075], ["In", 0.7688, 0.9665, 0.9934], ["In", 0.4704, 0.7858, 0.9994], ["In", 0.7165, 0.5615, 0.9956], ["O", 0.3042, 0.2553, 0.8881], ["O", 0.8584, 0.9112, 0.849], ["Al", 0.6643, 0.6015, 0.7005], ["Al", 0.09, 0.3789, 0.8775], ["O", 0.5099, 0.1482, 0.8228], ["O", 0.0472, 0.1587, 0.5643], ["O", 0.1212, 0.378, 0.7741], ["O", 0.6293, 0.2985, 0.7903], ["Al", 0.1231, 0.6982, 0.5296], ["Al", 0.9151, 0.8919, 0.748], ["Al", 0.7137, 0.432, 0.901], ["O", 0.8391, 0.6348, 0.9585], ["O", 0.1231, 0.3161, 0.9252], ["Al", 0.7392, 0.7005, 0.7778], ["Al", 0.3993, 0.1682, 0.6297], ["O", 0.3068, 0.2154, 0.7743], ["Al", 0.1388, 0.766, 0.7882], ["Ta", 0.1859, 0.1198, 0.6846], ["Al", 0.5196, 0.1191, 0.5633], ["Al", 0.6332, 0.8579, 0.9117], ["Al", 0.5289, 0.5122, 0.5962], ["Al", 0.4315, 0.7855, 0.6009], ["O", 0.6081, 0.612, 0.5696], ["O", 0.0879, 0.7817, 0.5779], ["O", 0.4335, 0.6555, 0.9136], ["O", 0.6533, 0.3102, 0.6736], ["O", 0.1321, 0.1323, 0.9846], ["Al", 0.735, 0.4038, 0.6448], ["Al", 0.5223, 0.3664, 0.6846], ["Al", 0.8693, 0.5182, 0.826], ["O", 0.7256, 0.1243, 0.9689], ["O", 0.6632, 0.4119, 0.5989], ["Al", 0.1341, 0.8448, 0.7117], ["Al", 0.0407, 0.0988, 0.6119], ["Al", 0.3225, 0.9299, 0.8321], ["Al", 0.433, 0.9911, 0.7352], ["O", 0.5404, 0.6725, 0.6841], ["O", 0.3792, 0.9044, 0.475], ["O", 0.2513, 0.4164, 0.5748], ["Al", 0.2674, 0.3658, 0.9243], ["O", 0.4235, 0.8667, 0.5599], ["O", 0.13, 0.9788, 0.6935], ["Al", 0.8552, 0.7523, 0.6791], ["O", 0.7073, 0.9916, 0.6515], ["O", 0.2356, 0.7862, 0.743], ["Al", 0.3649, 0.7271, 0.8774], ["Al", 0.5832, 0.8117, 0.6805], ["O", 0.8444, 0.3067, 0.6494], ["O", 0.0354, 0.7486, 0.8304], ["Al", 0.3843, 0.1184, 0.7999], ["Ta", 0.3537, 0.3437, 0.546], ["Al", 0.7725, 0.3177, 0.7726], ["O", 0.1533, 0.5577, 0.7185], ["O", 0.9515, 0.511, 0.7734], ["Al", 0.7094, 0.3272, 0.5599], ["Al", 0.4374, 0.6012, 0.661], ["Al", 0.389, 0.1788, 0.9214], ["O", 0.9032, 0.0202, 0.772], ["Al", 0.8379, 0.0129, 0.669], ["O", 0.7542, 0.727, 0.5061], ["O", 0.6024, 0.5836, 0.483], ["O", 0.6034, 0.9419, 0.8704], ["O", 0.9095, 0.2519, 0.7849], ["O", 0.47, 0.4363, 0.557], ["O", 0.1927, 0.4736, 0.8864], ["O", 0.437, 0.6403, 0.6098], ["Ta", 0.9131, 0.9064, 0.9133], ["Al", 0.4833, 0.65, 0.7956], ["O", 0.3946, 0.5937, 0.755], ["Al", 0.9863, 0.3377, 0.6493], ["Al", 0.2037, 0.1681, 0.8641], ["Al", 0.3901, 0.9238, 0.9315], ["O", 0.2047, 0.852, 0.8256], ["O", 0.0543, 0.1075, 0.4936], ["O", 0.8738, 0.1312, 0.6983], ["Al", 0.6058, 0.974, 0.616], ["O", 0.7611, 0.5999, 0.7415], ["Al", 0.2679, 0.6437, 0.7351], ["O", 0.4367, 0.353, 0.731], ["Al", 0.5624, 0.6306, 0.9314], ["O", 0.8938, 0.7713, 0.6298], ["O", 0.0362, 0.3911, 0.6059], ["O", 0.0594, 0.8739, 0.9008], ["O", 0.8426, 0.0752, 0.5243], ["O", 0.1099, 0.2668, 0.842], ["O", 0.5428, 0.8459, 0.6295], ["Ta", 0.6066, 0.0916, 0.8631], ["Al", 0.8767, 0.8025, 0.5138], ["Al", 0.1836, 0.2624, 0.7537], ["Al", 0.7911, 0.6479, 0.9093], ["O", 0.2396, 0.0022, 0.5434], ["Al", 0.9368, 0.1453, 0.7478], ["O", 0.6112, 0.3887, 0.8708], ["O", 0.2846, 0.8013, 0.6135], ["Al", 0.8685, 0.5109, 0.7178], ["O", 0.0604, 0.1942, 0.652], ["Al", 0.3842, 0.2181, 0.7218], ["O", 0.6019, 0.7155, 0.7828], ["Al", 0.0594, 0.5813, 0.679], ["O", 0.5135, 0.9014, 0.7108], ["Al", 0.1306, 0.7955, 0.867], ["O", 0.0935, 0.5711, 0.5557], ["Al", 0.134, 0.4832, 0.5945], ["O", 0.1279, 0.1013, 0.8986], ["O", 0.9087, 0.0581, 0.913], ["O", 0.292, 0.0748, 0.8394], ["Ta", 0.812, 0.1828, 0.9304], ["O", 0.3614, 0.8782, 0.8815], ["O", 0.0416, 0.8317, 0.7536], ["O", 0.5224, 0.877, 0.9436], ["O", 0.9787, 0.7029, 0.5155], ["O", 0.4837, 0.4673, 0.6458], ["O", 0.9353, 0.6435, 0.698], ["Al", 0.0937, 0.5215, 0.7651], ["O", 0.9892, 0.4497, 0.6845], ["O", 0.1474, 0.5783, 0.6342], ["O", 0.3258, 0.0718, 0.7114], ["Al", 0.7057, 0.0823, 0.5293], ["O", 0.081, 0.1649, 0.7403], ["O", 0.2215, 0.7003, 0.89], ["Al", 0.4797, 0.4743, 0.7525], ["O", 0.3743, 0.2898, 0.9558], ["O", 0.8787, 0.8732, 0.4688], ["O", 0.9275, 0.8747, 0.9696], ["O", 0.2443, 0.2305, 0.5179], ["O", 0.3159, 0.6517, 0.681], ["O", 0.6532, 0.5181, 0.9366], ["O", 0.7281, 0.1916, 0.7432], ["O", 0.5287, 0.5048, 0.801], ["Al", 0.775, 0.2526, 0.6966], ["O", 0.9529, 0.4787, 0.5001], ["O", 0.115, 0.6227, 0.9631], ["O", 0.4415, 0.2427, 0.6708], ["O", 0.7517, 0.9092, 0.9331], ["Al", 0.0833, 0.1768, 0.9376], ["O", 0.8826, 0.7484, 0.8921], ["O", 0.8524, 0.2928, 0.553], ["O", 0.4107, 0.2267, 0.579], ["O", 0.8857, 0.8932, 0.6972], ["O", 0.2282, 0.7961, 0.5264], ["Ta", 0.697, 0.588, 0.5278], ["O", 0.9256, 0.0147, 0.626], ["O", 0.3787, 0.3771, 0.4881], ["O", 0.2399, 0.2613, 0.7053], ["O", 0.8894, 0.2638, 0.4802], ["O", 0.8073, 0.5295, 0.879], ["Al", 0.2066, 0.8776, 0.5746], ["O", 0.633, 0.0062, 0.5647], ["O", 0.8903, 0.8807, 0.5561], ["O", 0.5778, 0.6618, 0.9826], ["O", 0.1605, 0.6392, 0.4807], ["O", 0.6876, 0.0584, 0.8065], ["O", 0.1123, 0.7537, 0.6726], ["O", 0.6588, 0.716, 0.9045], ["Ta", 0.9733, 0.8696, 0.6008], ["O", 0.7674, 0.4298, 0.8083], ["O", 0.7208, 0.4225, 0.5171], ["Al", 0.8591, 0.3765, 0.5095], ["Al", 0.2211, 0.7023, 0.6446], ["O", 0.5776, 0.4867, 0.7151], ["O", 0.9816, 0.427, 0.8457], ["O", 0.6565, 0.0915, 0.4788], ["O", 0.6352, 0.2075, 0.5497], ["O", 0.2833, 0.4916, 0.9514], ["O", 0.3274, 0.86, 0.9736], ["Al", 0.1577, 0.1181, 0.531], ["O", 0.7395, 0.153, 0.8792], ["O", 0.8302, 0.5714, 0.5588], ["O", 0.4921, 0.1264, 0.7479], ["Al", 0.9372, 0.177, 0.5252], ["O", 0.3419, 0.056, 0.9419], ["Al", 0.2018, 0.5838, 0.9211], ["O", 0.7589, 0.5262, 0.6696], ["Al", 0.369, 0.9508, 0.5247], ["Al", 0.7994, 0.9705, 0.8062], ["Al", 0.6244, 0.4123, 0.8216], ["O", 0.4018, 0.7163, 0.8288], ["O", 0.7161, 0.752, 0.6888], ["Al", 0.8965, 0.7702, 0.84], ["O", 0.827, 0.6599, 0.818], ["O", 0.264, 0.1226, 0.6362], ["Al", 0.9577, 0.574, 0.5393], ["O", 0.389, 0.9722, 0.7865], ["O", 0.7818, 0.331, 0.9273], ["Al", 0.0143, 0.3312, 0.8067], ["O", 0.4522, 0.0703, 0.5199], ["O", 0.8062, 0.8383, 0.7774], ["Al", 0.6145, 0.1599, 0.7756], ["O", 0.175, 0.6256, 0.7859], ["O", 0.8168, 0.372, 0.7265], ["O", 0.5177, 0.1404, 0.9045], ["O", 0.1091, 0.9691, 0.6029], ["O", 0.4977, 0.0731, 0.6142], ["O", 0.9514, 0.218, 0.9566]]}, "definitions": "The barrier for holes is the channel's valence edge less the insulator's, and that for electrons is the insulator's conduction edge less the channel's. By our own rule, the glass's valence edge passes over one filled level for every 20 anions, which in oxides usually puts it 0.2 to 0.7 eV under the highest, and with nitrogen can put it further. Its conduction edge passes over up to as many empty levels that are spread over fewer than ten atoms.", "run_times": ["r²SCAN and HSE06 on the channel's crystal in our DFT code (8 atoms): 52 s on 16 vCPUs (AMD EPYC).", "melt, quench and vibrations of the glass with PET-MAD, 6 runs (120 atoms): 1,662 to 2,682 s each on 4 vCPUs (AMD EPYC).", "r²SCAN relaxation of the glass in our DFT code, 6 runs (120 atoms): 97 to 299 s each on 16 vCPUs (AMD EPYC, Intel Xeon).", "levels of the glass in our DFT code, once with HSE06 and twice with dielectric-dependent PBE0, 6 runs (120 atoms): 149 to 371 s each on 16 vCPUs (AMD EPYC, Intel Xeon).", "melt and quench of the insulator on the channel with PET-MAD, 10 runs (282 atoms): 761 to 1,756 s each on 16 vCPUs (AMD EPYC, Intel Xeon).", "r²SCAN relaxation of the stack in our DFT code, 10 runs (282 atoms): 248 to 1,060 s each on 16 vCPUs (AMD EPYC, Intel Xeon)."]}